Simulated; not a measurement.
{"formula": "TiO2", "space_group": "P4_2/mnm", "property": "relaxed structure and ground state", "method": {"name": "BEEF-vdW", "program": "VASP 6.6.1", "in_general": "The crystal is relaxed with density functional theory in VASP, a plane-wave PAW code, using BEEF-vdW, a nonlocal van der Waals functional that was trained on molecules, solids and surfaces, with spin. DFT starts from a learned potential's guess (PET-MAD or PET-OMat) where that lies near the starting structure, and from the starting structure too where the guess goes far. A few collinear magnetic orders are tried wherever a moment survives, and the relaxation keeps the starting symmetry unless such an order lowers it. All this is at 0 K, for perfectly ordered crystals, without zero-point energy, spin–orbit coupling or a Hubbard U. VASP gives the energies, forces and stresses, and our own optimiser moves the atoms and the cell, with the stress corrected for the finite cutoff."}, "values": {"volume_Å3_per_atom": 10.73, "density_g_per_cm3": 4.12, "formation_energy_eV_per_atom": -3.02, "band_gap_eV": 1.85, "least_direct_gap_eV": 1.85, "magnetic_order": "none"}, "structure": {"cell": {"a": 4.654, "c": 2.972}, "sites": [["Ti", "2a", 0, 0, 0], ["O", "4f", 0.3053, 0.3053, 0]], "relaxed_in": "BEEF-vdW", "starting_structure": "a measured one from the Crystallography Open Database", "before_relaxation": {"space_group": "P4_2/mnm", "cell": {"a": 4.592, "c": 2.957}, "sites": [["Ti", "2a", 0, 0, 0], ["O", "4f", 0.305, 0.305, 0]]}}, "measured": ["Measured at 300 K: a = 4.592 Å and c = 2.957 Å (Swope et al., American Mineralogist 80, 448, 1995; COD 9001681). The relaxed volume is 3.2% larger. In the measured cell, the relaxed fractional coordinates put every atom within 0.01 Å of its measured place."], "notes_on_the_results": {"notes": ["Relaxed TiO₂: space group P4_2/mnm, 6 atoms in the primitive cell, 10.73 Å³ per atom, 4.12 g/cm³", "Neighbours: Ti has 6 O (4 at 1.96 and 2 at 2.01 Å) [TiO₆ octahedron, angles 82 to 98°]. O has 3 Ti (2 at 1.96 and 1 at 2.01 Å). The shortest Ti–Ti distance is 2.97 Å.", "Formation energy: −3.020 eV per atom, from hcp Ti (space group P6_3/mmc) and O₂ molecules.", "Magnetism: no moments survive from a start with parallel spins.", "Band gap (BEEF-vdW): 1.85 eV, direct, at Γ."]}, "run_times": {"this_calculation": ["VASP, BEEF-vdW single point, 2 runs (6 atoms): 23 s (72 k-points, spin-polarised, light settings) and 28 s (300 k-points) on 16 vCPUs.", "The learned potential PET-OMat, finite-difference Hessian to precondition DFT's relaxation (6 atoms): 9 s on 4 vCPUs (AMD EPYC).", "VASP, BEEF-vdW relaxation (6 atoms, 72 k-points, 3 steps): 50 s on 16 vCPUs (AMD EPYC).", "VASP, BEEF-vdW single point with band energies (6 atoms, 128 k-points, bands at 135 k-points): 39 s on 16 vCPUs (Intel Xeon).", "Together these used 38 vCPU-minutes."]}}